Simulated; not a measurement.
{"formula": "Na2PtS2", "space_group": "Cmc2_1", "property": "lattice thermal conductivity", "of": {"temperature_K": 300}, "method": {"name": "the phonons' Boltzmann equation with three-phonon, four-phonon and isotope scattering, and wave-like tunnelling between branches, on forces from r²SCAN", "program": "The DFT code, phono3py 4.13 and FourPhonon 1.3, with our own scripts for the force constants", "known_error": "In our test of r²SCAN near 300 K on 44 crystals that are bonded in three dimensions, it lay typically 13% above single crystals' measured values and 50% above polycrystals', and one in ten was off by a factor of 2."}, "notes": ["The crystal is taken as perfectly ordered, and any mixing of its elements on one kind of site, as in a solid solution, would usually lower the conductivity, and greatly if their masses differ widely.", "The conductivity is a mean over directions, for the perfect lattice as it is at 0 K, whether or not that survives to this temperature.", "The force constants were fitted to the forces in 142 randomly displaced supercells, with Born charges found by perturbation theory with r²SCAN.", "The strongest bonds set the cubic forces' share, which says little of a loosely held atom.", "The carriers' medians are weighted by the heat that each mode carries, and that of the free path needn't be the product of the other two. These medians follow whichever modes still carry the heat, so more scattering can raise them.", "The carriers' speed along a direction is only its part that way, and the figures that name no direction are of the mean.", "Branches are counted from the lowest at each wavevector.", "The phonons' mesh has 850 wavevectors, and a listed mode's share of the heat is that of all its equivalent wavevectors together. The modes nearest Γ also stand for the longer waves that the mesh misses, so their shares, and those of the lowest frequencies, depend on the mesh.", "Tunnelling between branches is in the conductivity, and is left out of the shares of the heat and of the medians.", "An element's sites are numbered in the order in which the structure lists them.", "Wavevectors q are in the reciprocal axes of the conventional cell.", "The values leave out spin–orbit coupling.", "The remaining notes are on the crystal's structure and ground state.", "The gap in r²SCAN is typically 20 to 30% too narrow, by our tests."], "structure": {"cell": {"a": 3.56, "b": 10.368, "c": 10.844}, "sites": [["Na", "4a", 0, 0.0676, 0], ["Na", "4a", 0, 0.3282, 0.2156], ["Pt", "4a", 0, 0.3647, 0.8772], ["S", "4a", 0, 0.0506, 0.2593], ["S", "4a", 0, 0.2198, 0.4955]], "relaxed_in": "r²SCAN", "starting_structure": "a calculated one from the Materials Project"}, "values": {"conductivity_W_per_m_K": 2.9, "conductivity_by_axis_W_per_m_K": {"a": 6.4, "b": 1.1, "c": 1.0}, "isotopically_pure_conductivity_W_per_m_K": 2.9, "conductivity_in_100_nm_grains_W_per_m_K": 2.3, "conductivity_by_axis_within_one_100_nm_grain_W_per_m_K": {"a": 5.3, "b": 0.87, "c": 0.77}, "frequency_below_which_heat_is_carried_in_100_nm_grains_cm-1": {"50%": 67, "90%": 134}, "percent_of_heat_by_the_lowest_three_branches_in_100_nm_grains": 45, "lattice_thermal_diffusivity_mm2_per_s": 1.5, "isochoric_heat_capacity_MJ_per_m3_K": 1.91, "heat_carriers": {"median_free_path_nm": 12, "median_speed_km_per_s": 2.3, "median_lifetime_ps": 4.9, "percent_of_heat_capacity_that_carries_half_the_heat": 2.5}, "heat_carriers_along_the_best_direction": {"median_speed_km_per_s": 2.5, "median_lifetime_ps": 4.5, "percent_of_heat_capacity_that_carries_half_the_heat": 2.3}, "heat_carriers_along_the_worst_direction": {"median_speed_km_per_s": 1.3, "median_lifetime_ps": 10, "percent_of_heat_capacity_that_carries_half_the_heat": 0.25}, "frequency_below_which_heat_is_carried_cm-1": {"50%": 62, "90%": 124}, "percent_of_heat_by_frequency_cm-1": {"0 to 20": 8, "20 to 40": 24, "40 to 60": 13, "60 to 80": 23, "80 to 100": 17, "100 to 120": 5, "120 to 140": 4, "140 to 160": 2, "over 160": 4}, "percent_of_heat_by_branch": {"1": 12, "2": 17, "3": 20, "4": 13, "5": 11, "6": 10, "7 to 30": 15}, "modes_that_carry_the_most_heat": [{"branch": 3, "at": "q = (1/17, 0, 0)", "equivalent_wavevectors": 2, "frequency_cm-1": 30, "speed_km_per_s": 5.5, "lifetime_ps": 43, "percent_of_heat": 3.8}, {"branch": 3, "at": "q = (1/17, 0, 1/5)", "equivalent_wavevectors": 4, "frequency_cm-1": 33, "speed_km_per_s": 4.9, "lifetime_ps": 14, "percent_of_heat": 1.9}, {"branch": 2, "at": "q = (1/17, 1/5, 1/5)", "equivalent_wavevectors": 8, "frequency_cm-1": 27, "speed_km_per_s": 2.5, "lifetime_ps": 28, "percent_of_heat": 1.9}, {"branch": 4, "at": "q = (2/17, 0, 0)", "equivalent_wavevectors": 2, "frequency_cm-1": 60, "speed_km_per_s": 5.3, "lifetime_ps": 26, "percent_of_heat": 1.7}, {"branch": 3, "at": "q = (1/17, 1/5, 0)", "equivalent_wavevectors": 4, "frequency_cm-1": 34, "speed_km_per_s": 4.7, "lifetime_ps": 12, "percent_of_heat": 1.6}, {"branch": 2, "at": "q = (0, 0, 1/5)", "equivalent_wavevectors": 2, "frequency_cm-1": 12, "speed_km_per_s": 2.0, "lifetime_ps": 92, "percent_of_heat": 1.3}, {"branch": 5, "at": "q = (2/17, 0, 1/5)", "equivalent_wavevectors": 4, "frequency_cm-1": 61, "speed_km_per_s": 5.1, "lifetime_ps": 11, "percent_of_heat": 1.3}, {"branch": 2, "at": "q = (0, 1/5, 0)", "equivalent_wavevectors": 2, "frequency_cm-1": 13, "speed_km_per_s": 1.9, "lifetime_ps": 90, "percent_of_heat": 1.2}], "heat_capacity_weighted_anharmonic_linewidth_percent_of_frequency": 3.4, "cubic_forces_at_classical_thermal_displacements_percent_of_harmonic": 21, "four_phonon_percent_of_heat_carrying_phonons_scattering": 15, "tunnelling_percent_of_conductivity": 6}, "ground_state": {"method": "r²SCAN", "program": "dft", "energy_above_hull_meV_per_atom": 0, "magnetic_order": "none"}, "notes_on_the_results": {"notes": ["The conductivity would be 22% higher without four-phonon scattering, and 3% lower in the relaxation-time approximation.", "Our own correction for the longest sound waves, which phono3py's mesh samples poorly, gives 8% of the conductivity.", "The grains' walls are taken to scatter every phonon. The conductivity in grains includes 0.16 W/(m K) of tunnelling, which was calculated again with the walls' scattering added to the modes' widths. The values by axis within one grain include tunnelling.", "Tunnelling isn't calculated again for the mean values without four-phonon scattering and with one isotope of each element, but is held at 0.16 W/(m K).", "By the fitted force constants, the lowest optical mode at Γ is 28 cm⁻¹, moving the atoms mostly along a, with 69% of its kinetic energy on Pt and 21% on S (11% on S1 and 10% on S2); and the lowest mode of the waves that double the cell, at q = (0, 0, 1/2), is 20 cm⁻¹, moving the atoms mostly along a, with 66% of its kinetic energy on Pt, 21% on S (11% on S1 and 10% on S2) and 13% on Na. Under 40 cm⁻¹ the fit can be off by tens of cm⁻¹, and can hide a weak instability. A mode can be low because its atoms are heavy, so these shares needn't show which atom is held most loosely.", "A separate calculation of its harmonic spectrum, by frozen waves, found no imaginary mode at its own wavevectors."]}, "run_times": {"this_property": ["Drawing of randomly displaced supercells: 1 s on 4 vCPUs (AMD EPYC).", "r²SCAN single point, 120 runs: from 6 s (50 atoms, 6 k-points) to 26 s (50 atoms, 30 k-points) on 16 vCPUs, summing to 21 min.", "r²SCAN single point, 26 runs (30 atoms): from 13 s to 21 s (both of those: 12 k-points) on 4 vCPUs (AMD EPYC), summing to 7.5 min.", "r²SCAN DFPT permittivity and Born charges with their ground state (10 atoms, 80 k-points, further k-points of its own for the field's response): 24 s on 16 vCPUs (AMD EPYC).", "phono3py and FourPhonon, phonon Boltzmann transport with three-phonon scattering and randomly sampled four-phonon processes, after a fit of force constants to given forces (10 atoms, 850 three-phonon q-points): 4.4 min on 16 vCPUs (AMD EPYC).", "Together these used 7.4 vCPU-hours."]}}